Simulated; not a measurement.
{"formula": "TlTbP2Se6", "space_group": "P2_1", "property": "Raman spectrum", "method": {"name": "harmonic modes at Γ, from force constants by displacements in r²SCAN+rVV10, and Born charges and Raman tensors by perturbation theory in r²SCAN, with Placzek's formula for a powder's areas at 532 nm and 300 K, off resonance", "program": "Our DFT code, with our own scripts for the modes, their symmetries and their areas", "known_error": "In our tests on 40 insulators, half of 110 measured Raman lines were met within 1.4%, and nine in ten within 7%; the line of largest area was the one that is measured strongest in 8 of 10 crystals (whose spectra we took from memory), and no efficiency was set against a measured one."}, "notes": ["Strongest means of largest area. Widths aren't calculated, and a narrow line may stand taller.", "Only a few kinds of bond are examined in naming a mode's motion, so it may also stretch others.", "Polar modes are given at their transverse frequencies, with only the Raman area that is scattered within about 15 cm⁻¹ of those. Their longitudinal and oblique waves scatter at other frequencies, and are left out of the lines, the total and the shares.", "The vibrations are calculated without spin–orbit coupling, which can shift them with such heavy atoms.", "Our tests of these vibrations against measurement had no crystal with a partly filled 4f shell in the core.", "Stability away from Γ wasn't calculated.", "The remaining notes are on the crystal's structure and ground state.", "Tb is calculated as trivalent, with its 4f electrons held in the core, so their moment and levels are left out. Its PAW file is pslibrary's, regenerated with an added f projector that was set by agreement with VASP.", "The gap in r²SCAN+rVV10 is typically 20 to 30% too narrow, by our tests.", "The ground state's values with spin–orbit coupling are our DFT code's without it, plus the changes that VASP finds in r²SCAN, since our DFT code can't add it with our PAW files that hold 4f electrons in the core."], "caution": "Some of these results are doubtful; see the notes after them.", "values": {"lines_allowed_by_symmetry": 57, "strongest_line_cm-1": 222, "strongest_line_percent_of_area": 36, "strongest_line_efficiency_1e-9_per_cm_per_sr": 6200, "total_efficiency_1e-9_per_cm_per_sr": 17000, "lines": [{"frequency_cm-1": 34, "symmetry": "A", "area_percent_of_strongest": null, "kinetic_energy_and_motion": "Tl 76%, Se 20%"}, {"frequency_cm-1": 36, "symmetry": "B", "area_percent_of_strongest": null, "kinetic_energy_and_motion": "Tl 64%, Se 24%"}, {"frequency_cm-1": 37, "symmetry": "A", "area_percent_of_strongest": null, "kinetic_energy_and_motion": "Tl 90%"}, {"frequency_cm-1": 42, "symmetry": "A", "area_percent_of_strongest": null, "kinetic_energy_and_motion": "Tl 73%"}, {"frequency_cm-1": 44, "symmetry": "B", "area_percent_of_strongest": null, "kinetic_energy_and_motion": "Tl 87%"}, {"frequency_cm-1": 51, "symmetry": "B", "area_percent_of_strongest": 1, "kinetic_energy_and_motion": "Tl 71%, Se 22%"}, {"frequency_cm-1": 64, "symmetry": "A", "area_percent_of_strongest": 8, "kinetic_energy_and_motion": "Se 75%"}, {"frequency_cm-1": 65, "symmetry": "B", "area_percent_of_strongest": 1, "kinetic_energy_and_motion": "Se 60%, Tb 29%"}, {"frequency_cm-1": 67, "symmetry": "B", "area_percent_of_strongest": 2, "kinetic_energy_and_motion": "Se 82%; turns P₂Se₆ groups"}, {"frequency_cm-1": 67, "symmetry": "A", "area_percent_of_strongest": 3, "kinetic_energy_and_motion": "Se 65%, Tb 19%; shifts P₂Se₆ groups"}, {"frequency_cm-1": 73, "symmetry": "A", "area_percent_of_strongest": 2, "kinetic_energy_and_motion": "Se 63%, Tb 31%"}, {"frequency_cm-1": 75, "symmetry": "A", "area_percent_of_strongest": 4, "kinetic_energy_and_motion": "Se 65%, Tb 23%"}, {"frequency_cm-1": 77, "symmetry": "B", "area_percent_of_strongest": 2, "kinetic_energy_and_motion": "Se 86%; bends P₂Se₆ groups"}, {"frequency_cm-1": 82, "symmetry": "B", "area_percent_of_strongest": 9, "kinetic_energy_and_motion": "Se 81%"}, {"frequency_cm-1": 86, "symmetry": "A", "area_percent_of_strongest": 8, "kinetic_energy_and_motion": "Se 66%, Tb 28%"}, {"frequency_cm-1": 87, "symmetry": "A", "area_percent_of_strongest": 5, "kinetic_energy_and_motion": "Se 73%, Tb 20%"}, {"frequency_cm-1": 90, "symmetry": "B", "area_percent_of_strongest": "<1", "kinetic_energy_and_motion": "Se 62%, Tb 36%"}, {"frequency_cm-1": 91, "symmetry": "A", "area_percent_of_strongest": 10, "kinetic_energy_and_motion": "Se 72%, Tb 23%"}, {"frequency_cm-1": 98, "symmetry": "A", "area_percent_of_strongest": 3, "kinetic_energy_and_motion": "Se 89%; bends P₂Se₆ groups"}, {"frequency_cm-1": 98, "symmetry": "B", "area_percent_of_strongest": 2, "kinetic_energy_and_motion": "Se 93%; turns P₂Se₆ groups"}, {"frequency_cm-1": 100, "symmetry": "B", "area_percent_of_strongest": 6, "kinetic_energy_and_motion": "Se 91%; bends P₂Se₆ groups"}, {"frequency_cm-1": 103, "symmetry": "B", "area_percent_of_strongest": 1, "kinetic_energy_and_motion": "Se 67%, Tb 30%"}, {"frequency_cm-1": 104, "symmetry": "A", "area_percent_of_strongest": 7, "kinetic_energy_and_motion": "Se 86%"}, {"frequency_cm-1": 113, "symmetry": "A", "area_percent_of_strongest": 1, "kinetic_energy_and_motion": "Se 67%, Tb 28%; stretches Tb–Se"}, {"frequency_cm-1": 114, "symmetry": "B", "area_percent_of_strongest": "<1", "kinetic_energy_and_motion": "Se 70%, Tb 24%; stretches Tb–Se"}, {"frequency_cm-1": 118, "symmetry": "B", "area_percent_of_strongest": 2, "kinetic_energy_and_motion": "Se 68%, Tb 28%; bends P₂Se₆ groups"}, {"frequency_cm-1": 119, "symmetry": "A", "area_percent_of_strongest": 6, "kinetic_energy_and_motion": "Se 87%; bends P₂Se₆ groups"}, {"frequency_cm-1": 124, "symmetry": "A", "area_percent_of_strongest": 1, "kinetic_energy_and_motion": "Se 81%; bends P₂Se₆ groups"}, {"frequency_cm-1": 125, "symmetry": "B", "area_percent_of_strongest": 2, "kinetic_energy_and_motion": "Se 68%, Tb 27%; bends P₂Se₆ groups"}, {"frequency_cm-1": 128, "symmetry": "A", "area_percent_of_strongest": 1, "kinetic_energy_and_motion": "Se 81%; bends P₂Se₆ groups"}, {"frequency_cm-1": 133, "symmetry": "B", "area_percent_of_strongest": 3, "kinetic_energy_and_motion": "Se 89%; bends P₂Se₆ groups"}, {"frequency_cm-1": 139, "symmetry": "A", "area_percent_of_strongest": 9, "kinetic_energy_and_motion": "Se 91%; bends P₂Se₆ groups"}, {"frequency_cm-1": 142, "symmetry": "B", "area_percent_of_strongest": 5, "kinetic_energy_and_motion": "Se 86%; bends P₂Se₆ groups"}, {"frequency_cm-1": 148, "symmetry": "A", "area_percent_of_strongest": 6, "kinetic_energy_and_motion": "Se 92%; bends P₂Se₆ groups"}, {"frequency_cm-1": 150, "symmetry": "A", "area_percent_of_strongest": 11, "kinetic_energy_and_motion": "Se 91%; bends P₂Se₆ groups"}, {"frequency_cm-1": 154, "symmetry": "B", "area_percent_of_strongest": 2, "kinetic_energy_and_motion": "Se 85%; bends P₂Se₆ groups"}, {"frequency_cm-1": 156, "symmetry": "A", "area_percent_of_strongest": 2, "kinetic_energy_and_motion": "Se 85%; bends P₂Se₆ groups"}, {"frequency_cm-1": 160, "symmetry": "B", "area_percent_of_strongest": 2, "kinetic_energy_and_motion": "Se 85%; bends P₂Se₆ groups"}, {"frequency_cm-1": 162, "symmetry": "B", "area_percent_of_strongest": 5, "kinetic_energy_and_motion": "Se 88%; bends P₂Se₆ groups"}, {"frequency_cm-1": 168, "symmetry": "B", "area_percent_of_strongest": 4, "kinetic_energy_and_motion": "Se 88%; bends P₂Se₆ groups"}, {"frequency_cm-1": 168, "symmetry": "A", "area_percent_of_strongest": 12, "kinetic_energy_and_motion": "Se 88%; bends P₂Se₆ groups"}, {"frequency_cm-1": 182, "symmetry": "B", "area_percent_of_strongest": 4, "kinetic_energy_and_motion": "Se 78%, P 20%; bends P₂Se₆ groups"}, {"frequency_cm-1": 185, "symmetry": "A", "area_percent_of_strongest": 4, "kinetic_energy_and_motion": "Se 78%, P 16%; bends P₂Se₆ groups"}, {"frequency_cm-1": 220, "symmetry": "B", "area_percent_of_strongest": 4, "kinetic_energy_and_motion": "Se 96%"}, {"frequency_cm-1": 222, "symmetry": "A", "area_percent_of_strongest": 100, "kinetic_energy_and_motion": "Se 96%"}, {"frequency_cm-1": 293, "symmetry": "A", "area_percent_of_strongest": "<1", "kinetic_energy_and_motion": "P 59%, Se 41%; stretches P–Se symmetrically"}, {"frequency_cm-1": 294, "symmetry": "B", "area_percent_of_strongest": "<1", "kinetic_energy_and_motion": "P 56%, Se 44%; stretches P–Se symmetrically"}, {"frequency_cm-1": 426, "symmetry": "B", "area_percent_of_strongest": "<1", "kinetic_energy_and_motion": "P 83%, Se 17%; stretches P–Se antisymmetrically"}, {"frequency_cm-1": 430, "symmetry": "A", "area_percent_of_strongest": 1, "kinetic_energy_and_motion": "P 84%, Se 15%; stretches P–Se antisymmetrically"}, {"frequency_cm-1": 433, "symmetry": "A", "area_percent_of_strongest": 2, "kinetic_energy_and_motion": "P 82%, Se 17%; stretches P–Se antisymmetrically"}, {"frequency_cm-1": 439, "symmetry": "B", "area_percent_of_strongest": 2, "kinetic_energy_and_motion": "P 84%, Se 16%; stretches P–Se antisymmetrically"}, {"frequency_cm-1": 450, "symmetry": "B", "area_percent_of_strongest": 1, "kinetic_energy_and_motion": "P 86%; stretches P–Se antisymmetrically"}, {"frequency_cm-1": 452, "symmetry": "A", "area_percent_of_strongest": 2, "kinetic_energy_and_motion": "P 87%; stretches P–Se antisymmetrically"}, {"frequency_cm-1": 472, "symmetry": "A", "area_percent_of_strongest": 3, "kinetic_energy_and_motion": "P 89%; stretches P–Se antisymmetrically"}, {"frequency_cm-1": 476, "symmetry": "B", "area_percent_of_strongest": "<1", "kinetic_energy_and_motion": "P 90%; stretches P–Se"}, {"frequency_cm-1": 500, "symmetry": "B", "area_percent_of_strongest": "<1", "kinetic_energy_and_motion": "P 85%; stretches P–Se antisymmetrically"}, {"frequency_cm-1": 504, "symmetry": "A", "area_percent_of_strongest": 1, "kinetic_energy_and_motion": "P 85%, Se 15%; stretches P–Se antisymmetrically"}], "optical_modes_by_where_symmetry_allows_them": {"Raman and infrared": "29A + 28B"}, "mean_electronic_permittivity": 7.51}, "structure": {"cell": {"a": 6.761, "b": 7.54, "c": 10.163, "beta": 90.83}, "sites": [["Tl", "2a", 0.1824, 0, 0.4916], ["Tb", "2a", 0.2862, 0.7779, 0.9981], ["P", "2a", 0.1865, 0.2865, 0.8225], ["P", "2a", 0.3125, 0.5065, 0.7012], ["Se", "2a", 0.0917, 0.6915, 0.2601], ["Se", "2a", 0.0993, 0.7178, 0.7297], ["Se", "2a", 0.129, 0.4113, 0.0164], ["Se", "2a", 0.3517, 0.411, 0.5057], ["Se", "2a", 0.425, 0.0859, 0.8275], ["Se", "2a", 0.4267, 0.0875, 0.1752]], "relaxed_in": "r²SCAN+rVV10", "starting_structure": "a calculated one from the Materials Project"}, "ground_state": {"method": "r²SCAN+rVV10", "program": "our DFT code", "energy_above_hull_meV_per_atom": 0, "magnetic_order_without_4f_moments": "none"}, "notes_on_the_results": {"notes": ["Its lines under 50 cm⁻¹ aren't counted among the strongest, in the shares or in the efficiencies. They lie close to the laser's own line, and their areas go nearly as the inverse square of an unsure frequency. As calculated, and in percent of the strongest line above 50 cm⁻¹, those areas are under 1 at 34, 2 at 36, 3 at 37, 1 at 42 and 2 at 44 cm⁻¹.", "In the vibration at 222 cm⁻¹, with the largest move of an atom taken as 0.1 Å, the first-order changes of length include +0.07 to +0.09 Å for P–Se (2.13 to 2.24 Å long, and changing most at 2.24), +0.09 Å for P–P (2.24 Å long) and −0.06 to +0.02 Å for Tb–Se (2.97 to 3.09 Å long, and changing most at 3.09).", "For the three strongest lines above 50 cm⁻¹, the sites with at least 15% of the kinetic energy are: Se2 (19%), Se6 (19%), Se3 (15%) and Se5 (15%) in the A line at 222 cm⁻¹; Se2 (25%) and Se6 (23%) in the A line at 168 cm⁻¹; Se3 (48%) and Se5 (25%) in the A line at 150 cm⁻¹. An element's sites are numbered in the structure's order.", "With a least direct gap of only 1.86 eV in r²SCAN+rVV10, the Raman strengths are rough, and in our test a gap of 1.2 eV gave ZnO the wrong strongest line. They grow fast as a gap narrows, so any error in the gap shows in them, and a laser of 2.33 eV that is near the real gap, or above it, gives other strengths, by resonance."]}, "run_times": {"this_property": ["Our DFT code, r²SCAN+rVV10 finite-difference Γ-point phonons with their ground state (20 atoms, 36 k-points): 76 min on 16 vCPUs (Intel Xeon).", "Our DFT code, r²SCAN DFPT permittivity and Born charges with their ground state (20 atoms, 36 k-points, 4×4×4 k-mesh for the field's response in a reduced basis): 7.8 min on 16 vCPUs (Intel Xeon).", "Our DFT code, r²SCAN DFPT Raman tensors and χ⁽²⁾ with their ground state (20 atoms, 36 k-points, 288-point k-mesh for the field's response in a reduced basis): 91 min on 32 vCPUs (Intel Xeon).", "Together these used 71 vCPU-hours."]}}